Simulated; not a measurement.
{"formula": "BiSCl", "space_group": "Pnma", "property": "relaxed structure and ground state", "method": {"name": "HSEsol", "program": "dft", "in_general": "The crystal is relaxed with density functional theory in a plane-wave PAW code, using HSEsol, a hybrid of PBEsol with a quarter of exact exchange at short range, with spin. DFT starts from a learned potential's guess (PET-MAD or PET-OMat) where that lies near the starting structure, and from the starting structure too where the guess goes far. A few collinear magnetic orders are tried wherever a moment survives, and the relaxation keeps the starting symmetry unless such an order lowers it. All this is at 0 K, for perfectly ordered crystals, without zero-point energy, spin–orbit coupling, a Hubbard U or long-range dispersion forces. Here r²SCAN relaxes each crystal first and searches its magnetic orders. HSEsol then relaxes it again on a coarser k-mesh, and its energy is corrected to the usual mesh by the change that r²SCAN shows between the two. In HSE06, where we tested it, that leaves an error of about 2 meV per atom in an insulator, and up to 20 in a metal. Where both functionals give a crystal no moments and a gap of over 0.15 eV, and r²SCAN shows that the coarser mesh displaces its structure, that is corrected in the same way.", "caveats": ["Spin–orbit coupling, which is left out, may narrow this gap. In our tests on 266 insulators with bismuth, pooled over methods from PBE and r²SCAN to hybrids and G₀W₀, it took 0.45 eV off the gap in the median, and up to 1.7.", "HSEsol keeps HSE06's screening length, which HSE06's authors chose partly by its agreement with 13 solids' measured band gaps, and this crystal may have been among them."]}, "values": {"volume_Å3_per_atom": 25.84, "density_g_per_cm3": 5.92, "formation_energy_eV_per_atom": -0.702, "band_gap_eV": 2.55, "least_direct_gap_eV": 2.68, "magnetic_order": "none"}, "structure": {"cell": {"a": 7.66, "b": 3.948, "c": 10.253}, "sites": [["Bi", "4c", 0.1329, 0.25, 0.132], ["S", "4c", 0.3173, 0.25, 0.4578], ["Cl", "4c", 0.0306, 0.25, 0.7042]], "relaxed_in": "HSEsol", "starting_structure": "a measured one from the Crystallography Open Database", "before_relaxation": {"space_group": "Pnma", "cell": {"a": 7.751, "b": 3.995, "c": 9.992}, "sites": [["Bi", "4c", 0.1397, 0.25, 0.1323], ["S", "4c", 0.3214, 0.25, 0.4514], ["Cl", "4c", 0.0194, 0.25, 0.6927]]}}, "measured": ["Measured at an unlisted temperature: a = 7.751 Å, b = 3.995 Å and c = 9.992 Å (Voutsas and Rentzeperis, Zeitschrift für Kristallographie 152, 109, 1980; COD 8103601). The relaxed volume is 0.2% larger. In the measured cell, the relaxed fractional coordinates put every atom within 0.15 Å of its measured place."], "notes_on_the_results": {"notes": ["Relaxed BiSCl: space group Pnma, 12 atoms in the primitive cell, 25.84 Å³ per atom, 5.92 g/cm³", "Neighbours: Bi has 3 S (1 at 2.59 and 2 at 2.69 Å) and 4 Cl (2 at 2.88 and 2 at 3.33 Å). S has 3 Bi (1 at 2.59 and 2 at 2.69 Å). Cl has 4 Bi (2 at 2.88 and 2 at 3.33 Å, the nearest two 87° apart). The shortest Bi–Bi distance is 3.92 Å.", "The strongest bonds, judged by their lengths, form chains, and the shortest contact between those is Bi–Cl at 3.33 Å.", "Formation energy: −0.702 eV per atom, from rhombohedral Bi (space group R-3m), orthorhombic S₈ (space group Fddd) and Cl₂ molecules.", "Magnetism: no moments.", "r²SCAN had relaxed the crystal to 27.25 Å³ per atom.", "Band gap (HSEsol): 2.55 eV, indirect, from a point near k = (0, 0.19, 0) to Γ. The least direct gap is 2.68 eV, at Γ. Spin–orbit coupling, which is left out, may narrow this gap. In our tests on 266 insulators with bismuth, pooled over methods from PBE and r²SCAN to hybrids and G₀W₀, it took 0.45 eV off the gap in the median, and up to 1.7. On this structure r²SCAN's gap is 2.24 eV, and its least direct gap is 2.36 eV. Here k is in the reciprocal axes of the conventional cell."]}, "run_times": {"this_calculation": ["r²SCAN single point, 3 runs (12 atoms): from 5 s (20 k-points) to 9 s (120 k-points) on 4 vCPUs (AMD EPYC), summing to 23 s.", "r²SCAN relaxation (12 atoms, 36 k-points, 9 steps): 16 s on 4 vCPUs (AMD EPYC).", "r²SCAN relaxation (12 atoms, 120 k-points, 2 steps): 18 s on 16 vCPUs (Intel Xeon).", "HSEsol relaxation (12 atoms, 20 k-points, 9 steps): 3.4 min on 16 vCPUs (AMD EPYC).", "r²SCAN single point with band energies (12 atoms, 36 k-points, bands at 68 k-points): 5 s on 16 vCPUs (AMD EPYC).", "r²SCAN single point with band energies, 2 runs (12 atoms, 36 k-points): 6 s (bands at 17 k-points) and 6 s (bands at 7 k-points) on 4 vCPUs (AMD EPYC).", "HSEsol single point with band energies (12 atoms, 32 k-points, bands at 1 k-point): 80 s on 16 vCPUs (Intel Xeon).", "Together these used 86 vCPU-minutes."]}}